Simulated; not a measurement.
{"formula": "La2MgCu4Al3", "space_group": "P-4m2", "property": "plasma frequency and Fermi velocity", "method": {"name": "r²SCAN", "program": "The DFT code and BoltzTraP2 26.3.1", "known_error": "In our tests on 28 metals, its plasma frequencies missed the measured ones by 13% in the median and were mostly too high, most of all in the magnets Fe and FeSn, at 1.7 and 2.6 times the measured."}, "notes": ["BoltzTraP2 interpolated the bands from 276 irreducible k-points. The sums over the Fermi surface are at 300 K, without spin–orbit coupling. The plasma frequency is Drude's, unscreened. All electrons are taken to have one mean free path λ, which isn't calculated. Correlations that make electrons heavier are left out."], "values": {"plasma_frequency_eV": 3.9, "rms_fermi_velocity_1e5_m_per_s": 4.14, "resistivity_times_mean_free_path_1e-16_ohm_m2": 14.8, "lowest_plasma_frequency_eV": 3.16, "highest_plasma_frequency_eV": 4.22, "resistivity_times_mean_free_path_along_best_axis_1e-16_ohm_m2": 12.6, "resistivity_times_mean_free_path_along_worst_axis_1e-16_ohm_m2": 22.6}, "structure": {"cell": {"a": 4.414, "c": 9.887}, "sites": [["La", "2g", 0, 0.5, 0.2655], ["Mg", "1a", 0, 0, 0], ["Cu", "1c", 0.5, 0.5, 0.5], ["Cu", "1d", 0, 0, 0.5], ["Cu", "2g", 0, 0.5, 0.8678], ["Al", "1b", 0.5, 0.5, 0], ["Al", "2g", 0, 0.5, 0.6218]], "relaxed_in": "r²SCAN", "starting_structure": "a calculated one from the Alexandria database"}, "ground_state": {"method": "r²SCAN", "program": "dft", "energy_above_hull_meV_per_atom": 49, "magnetic_order": "none"}, "notes_on_the_results": {"notes": ["The plasma frequency is 4.22 eV in the ab plane and 3.16 along c, with a root mean square of 3.90. On their own k-mesh, these sums have 0.65 states per eV and atom at the Fermi level.", "The resistivity times λ is 12.6 × 10⁻¹⁶ Ω m² in the ab plane and 22.6 along c, with a harmonic mean of 14.8."]}, "run_times": {"this_property": ["r²SCAN single point with band energies (10 atoms, 256 k-points, bands at 50 k-points): 25 s on 4 vCPUs (AMD EPYC).", "r²SCAN single point with band energies, 4 runs (10 atoms, 256 k-points): from 14 s (bands at 126 k-points) to 38 s (bands at 320 k-points) on 16 vCPUs (AMD EPYC), summing to 1.7 min.", "BoltzTraP2, band interpolation and Boltzmann transport, 3 runs (10 atoms, 8 bands): from 4 s (50 irreducible k-points) to 5 s (276 irreducible k-points) on 4 vCPUs (AMD EPYC), summing to 13 s.", "Together these used 30 vCPU-minutes."]}}